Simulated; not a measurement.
{"formula": "Co3S4", "space_group": "Fd-3m", "property": "magnetic order and moments", "units": {"net spin moment": "μB per formula unit", "spin moment of Co": "μB"}, "notes": ["An atom's calculated moment is the spin within a sphere whose radius is about 0.4 of its shortest bond. That isn't what is measured: in an ionic crystal it leaves out part of the ion's spin, a tenth in one test. So no difference from a measured moment is worked out.", "The measured volume is a single paper's, mostly at room temperature, and other papers' can differ from it by 1 or 2%.", "A ground state's magnetic order is among collinear orders.", "A ground state's net spin moment is of the spins alone.", "A ground state's spin moment of Co is of the spin within an atomic sphere.", "A hybrid's magnetic order is among a few collinear orders from r²SCAN's search.", "The starting structure is a measured one from the Crystallography Open Database, with 14 atoms in the primitive cell.", "The ground states with a U are in PBE+U (U = 3.32 eV on Co).", "Each ground state has the lowest of a few collinear magnetic orders, which needn't be the real crystal's.", "A method without structure_from relaxed the crystal itself. Its time sums all of its runs on this crystal, with any search of magnetic orders. A method with structure_from starts from that ground state, whose runs its time leaves out, and so does one with relaxed_again_from, which then relaxes the crystal by its own method. Runs on elements and free atoms, which many crystals share, are mostly left out too. Machines differ, so like runs' times can differ severalfold. K-points are counted before symmetry."], "notes_on_several_methods": [{"methods": ["BLYP", "PBE in VASP 6.6.1", "revPBE", "RPBE", "BEEF-vdW", "optB88-vdW", "rVV10", "revTPSS"], "note": "The ground state's runs didn't search the filling of the open d or f shell, so a state of lower energy, perhaps with a gap, may have been missed."}], "calculated": {"the local density approximation": [{"method": "LDA", "program": "our DFT code", "values": {"magnetic order": "none", "net spin moment": 0.0, "spin moment of Co": 0.0}, "volume_above_measured_percent": -10.3, "vCPU_hours": 0.45, "longest_run": "Our DFT code, LDA single point (28 atoms, 108 k-points, spin-polarised, light settings): 74 s on 4 vCPUs (Intel Xeon)"}], "GGAs": [{"method": "AM05", "program": "VASP 6.6.1", "values": {"magnetic order": "none", "net spin moment": 0.0, "spin moment of Co": 0.0}, "volume_above_measured_percent": -8.1}, {"method": "BLYP", "program": "our DFT code", "qualified_as": {"net spin moment": "in its own antiferromagnetic order"}, "values": {"magnetic order": "antiferromagnetic", "net spin moment": 0.0, "spin moment of Co": 1.44}, "volume_above_measured_percent": 6.2, "vCPU_hours": 1.1, "longest_run": "Our DFT code, BLYP relaxation (14 atoms, 6×6×6 k-mesh, spin-polarised, 5 steps): 35 s on 16 vCPUs (Intel Xeon)"}, {"method": "PBE", "program": "VASP 6.6.1", "qualified_as": {"magnetic order": "undecided", "net spin moment": "in its own antiferromagnetic order"}, "values": {"magnetic order": "antiferromagnetic", "net spin moment": 0.0, "spin moment of Co": 0.28}, "volume_above_measured_percent": -3.3}, {"method": "PBE", "program": "our DFT code", "values": {"magnetic order": "none", "net spin moment": 0.0, "spin moment of Co": 0.0}, "volume_above_measured_percent": -3.4, "vCPU_hours": 0.8, "longest_run": "Our DFT code, PBE single point (14 atoms, 432 k-points, spin-polarised): 35 s on 4 vCPUs (Intel Xeon)"}, {"method": "PBEsol", "program": "our DFT code", "values": {"magnetic order": "none", "net spin moment": 0.0, "spin moment of Co": 0.0}, "volume_above_measured_percent": -7.9, "vCPU_hours": 0.5, "longest_run": "Our DFT code, PBEsol single point (28 atoms, 108 k-points, spin-polarised, light settings): 45 s on 4 vCPUs (AMD EPYC)"}, {"method": "PBEsol", "program": "VASP 6.6.1", "values": {"magnetic order": "none", "net spin moment": 0.0, "spin moment of Co": 0.0}, "volume_above_measured_percent": -7.8}, {"method": "revPBE", "program": "our DFT code", "qualified_as": {"net spin moment": "in its own antiferromagnetic order"}, "values": {"magnetic order": "antiferromagnetic", "net spin moment": 0.0, "spin moment of Co": 1.06}, "volume_above_measured_percent": 0.1, "vCPU_hours": 0.83, "longest_run": "Our DFT code, revPBE relaxation (28 atoms, 96 k-points, spin-polarised, 6 steps): 32 s on 16 vCPUs (AMD EPYC)"}, {"method": "RPBE", "program": "our DFT code", "qualified_as": {"net spin moment": "in its own antiferromagnetic order"}, "values": {"magnetic order": "antiferromagnetic", "net spin moment": 0.0, "spin moment of Co": 1.28}, "volume_above_measured_percent": 1.7, "vCPU_hours": 1.1, "longest_run": "Our DFT code, RPBE relaxation (14 atoms, 6×6×6 k-mesh, spin-polarised, 8 steps): 49 s on 16 vCPUs (Intel Xeon)"}], "GGAs with dispersion forces": [{"method": "BEEF-vdW", "program": "VASP 6.6.1", "qualified_as": {"net spin moment": "in its own antiferromagnetic order"}, "values": {"magnetic order": "antiferromagnetic", "net spin moment": 0.0, "spin moment of Co": 1.5}, "volume_above_measured_percent": 1.9}, {"method": "optB86b-vdW", "program": "VASP 6.6.1", "values": {"magnetic order": "none", "net spin moment": 0.0, "spin moment of Co": 0.0}, "volume_above_measured_percent": -4.9}, {"method": "optB88-vdW", "program": "VASP 6.6.1", "qualified_as": {"magnetic order": "undecided", "net spin moment": "in its own antiferromagnetic order"}, "values": {"magnetic order": "antiferromagnetic", "net spin moment": 0.0, "spin moment of Co": 0.6}, "volume_above_measured_percent": -1.9}, {"method": "PBE+D3", "program": "our DFT code", "caution": "Some of these results are doubtful; see the notes after them.", "values": {"magnetic order": "none", "net spin moment": 0.0, "spin moment of Co": 0.0}, "volume_above_measured_percent": -6.5, "vCPU_hours": 0.61, "longest_run": "Our DFT code, PBE+D3 single point (28 atoms, 108 k-points, spin-polarised, light settings): 45 s on 4 vCPUs (AMD EPYC)", "notes_on_the_results": {"notes": ["D3's coefficients change steeply with this crystal's size, which may have given it a false cell, energy, modulus or magnetic order."]}}, {"method": "rev-vdW-DF2", "program": "VASP 6.6.1", "values": {"magnetic order": "none", "net spin moment": 0.0, "spin moment of Co": 0.0}, "volume_above_measured_percent": -4.6}, {"method": "rVV10", "program": "VASP 6.6.1", "qualified_as": {"net spin moment": "in its own antiferromagnetic order"}, "values": {"magnetic order": "antiferromagnetic", "net spin moment": 0.0, "spin moment of Co": 0.86}, "volume_above_measured_percent": 0.8}, {"method": "vdW-DF-cx", "program": "VASP 6.6.1", "values": {"magnetic order": "none", "net spin moment": 0.0, "spin moment of Co": 0.0}, "volume_above_measured_percent": -6.5}, {"method": "vdW-DF2", "program": "VASP 6.6.1", "qualified_as": {"magnetic order": "undecided", "net spin moment": "in its own antiferromagnetic order"}, "values": {"magnetic order": "antiferromagnetic", "net spin moment": 0.0, "spin moment of Co": 1.66}, "volume_above_measured_percent": 11.0}, {"method": "vdW-DF3-opt2", "program": "VASP 6.6.1", "values": {"magnetic order": "none", "net spin moment": 0.0, "spin moment of Co": 0.0}, "volume_above_measured_percent": -5.0}], "meta-GGAs": [{"method": "LAK", "program": "VASP 6.6.1", "qualified_as": {"net spin moment": "in its own antiferromagnetic order"}, "values": {"magnetic order": "antiferromagnetic", "net spin moment": 0.0, "spin moment of Co": 2.34}, "volume_above_measured_percent": 9.2}, {"method": "MS2", "program": "VASP 6.6.1", "qualified_as": {"net spin moment": "in its own antiferromagnetic order"}, "values": {"magnetic order": "antiferromagnetic", "net spin moment": 0.0, "spin moment of Co": 2.14}, "volume_above_measured_percent": 3.9}, {"method": "OFR2", "program": "VASP 6.6.1", "qualified_as": {"net spin moment": "in its own antiferromagnetic order"}, "values": {"magnetic order": "antiferromagnetic", "net spin moment": 0.0, "spin moment of Co": 1.45}, "volume_above_measured_percent": -2.5}, {"method": "revTPSS", "program": "VASP 6.6.1", "qualified_as": {"net spin moment": "in its own antiferromagnetic order"}, "values": {"magnetic order": "antiferromagnetic", "net spin moment": 0.0, "spin moment of Co": 1.37}, "volume_above_measured_percent": -2.5}, {"method": "r²SCAN", "program": "our DFT code", "qualified_as": {"net spin moment": "in its own antiferromagnetic order"}, "values": {"magnetic order": "antiferromagnetic", "net spin moment": 0.0, "spin moment of Co": 2.0}, "volume_above_measured_percent": 1.5, "vCPU_hours": 0.97, "longest_run": "Our DFT code, r²SCAN single point (28 atoms, 108 k-points, spin-polarised, light settings): 34 s on 16 vCPUs (AMD EPYC)"}, {"method": "r²SCAN", "program": "VASP 6.6.1", "qualified_as": {"net spin moment": "in its own antiferromagnetic order"}, "values": {"magnetic order": "antiferromagnetic", "net spin moment": 0.0, "spin moment of Co": 2.02}, "volume_above_measured_percent": 1.6}, {"method": "r²SCAN+D3", "program": "our DFT code", "qualified_as": {"net spin moment": "in its own antiferromagnetic order"}, "values": {"magnetic order": "antiferromagnetic", "net spin moment": 0.0, "spin moment of Co": 1.94}, "volume_above_measured_percent": -0.3, "vCPU_hours": 0.8, "longest_run": "Our DFT code, r²SCAN+D3 single point (28 atoms, 108 k-points, spin-polarised, light settings): 26 s on 16 vCPUs (AMD EPYC)"}, {"method": "r²SCAN+D4", "program": "our DFT code", "qualified_as": {"net spin moment": "in its own antiferromagnetic order"}, "values": {"magnetic order": "antiferromagnetic", "net spin moment": 0.0, "spin moment of Co": 1.96}, "volume_above_measured_percent": 0.2, "vCPU_hours": 0.75, "longest_run": "Our DFT code, r²SCAN+D4 single point with band energies (14 atoms, 6×6×6 k-mesh, bands at 15 k-points, spin-polarised): 28 s on 4 vCPUs (Intel Xeon)"}, {"method": "r²SCAN+rVV10", "program": "our DFT code", "qualified_as": {"net spin moment": "in its own antiferromagnetic order"}, "values": {"magnetic order": "antiferromagnetic", "net spin moment": 0.0, "spin moment of Co": 1.95}, "volume_above_measured_percent": 0.2, "vCPU_hours": 0.76, "longest_run": "Our DFT code, r²SCAN+rVV10 single point (28 atoms, 108 k-points, spin-polarised, light settings): 27 s on 16 vCPUs (AMD EPYC)"}, {"method": "r²SCAN-L", "program": "VASP 6.6.1", "qualified_as": {"net spin moment": "in its own antiferromagnetic order"}, "values": {"magnetic order": "antiferromagnetic", "net spin moment": 0.0, "spin moment of Co": 1.78}, "volume_above_measured_percent": 2.1}], "functionals with a Hubbard U": [{"method": "PBE+U", "program": "our DFT code", "qualified_as": {"net spin moment": "in its own antiferromagnetic order"}, "values": {"magnetic order": "antiferromagnetic", "net spin moment": 0.0, "spin moment of Co": 2.28}, "volume_above_measured_percent": 6.4, "vCPU_hours": 0.88, "longest_run": "Our DFT code, PBE+U single point (14 atoms, 5×5×5 k-mesh, spin-polarised, light settings): 51 s on 4 vCPUs (Intel Xeon)"}], "hybrid functionals": [{"method": "B3LYP", "program": "our DFT code", "qualified_as": {"net spin moment": "in its own antiferromagnetic order"}, "values": {"magnetic order": "antiferromagnetic", "net spin moment": 0.0, "spin moment of Co": 2.41}, "volume_above_measured_percent": 9.8, "vCPU_hours": 5.2, "longest_run": "Our DFT code, B3LYP single point (14 atoms, 4×4×4 k-mesh, spin-polarised): 2.7 min on 16 vCPUs (AMD EPYC)"}, {"method": "HSE06", "program": "our DFT code", "qualified_as": {"net spin moment": "in its own antiferromagnetic order"}, "values": {"magnetic order": "antiferromagnetic", "net spin moment": 0.0, "spin moment of Co": 2.45}, "volume_above_measured_percent": 5.0, "vCPU_hours": 3.5, "longest_run": "Our DFT code, HSE06 relaxation (14 atoms, 4×4×4 k-mesh, spin-polarised, 5 steps): 89 s on 16 vCPUs (AMD EPYC)"}, {"method": "HSE06+D3", "program": "our DFT code", "qualified_as": {"net spin moment": "in its own antiferromagnetic order"}, "values": {"magnetic order": "antiferromagnetic", "net spin moment": 0.0, "spin moment of Co": 2.39}, "volume_above_measured_percent": 1.2, "vCPU_hours": 4.1, "longest_run": "Our DFT code, HSE06+D3 relaxation (14 atoms, 4×4×4 k-mesh, spin-polarised, 4 steps): 1.9 min on 16 vCPUs (Intel Xeon)"}, {"method": "HSEsol", "program": "our DFT code", "qualified_as": {"net spin moment": "in its own antiferromagnetic order"}, "values": {"magnetic order": "antiferromagnetic", "net spin moment": 0.0, "spin moment of Co": 2.38}, "volume_above_measured_percent": 1.2, "vCPU_hours": 4.0, "longest_run": "Our DFT code, HSEsol relaxation (14 atoms, 4×4×4 k-mesh, spin-polarised, 4 steps): 4.3 min on 16 vCPUs (Intel Xeon)"}, {"method": "PBE0", "program": "our DFT code", "qualified_as": {"net spin moment": "in its own antiferromagnetic order"}, "values": {"magnetic order": "antiferromagnetic", "net spin moment": 0.0, "spin moment of Co": 2.45}, "volume_above_measured_percent": 4.9, "vCPU_hours": 4.6, "longest_run": "Our DFT code, PBE0 relaxation (14 atoms, 4×4×4 k-mesh, spin-polarised, 5 steps): 3.1 min on 16 vCPUs (Intel Xeon)"}, {"method": "r²SCAN0", "program": "our DFT code", "qualified_as": {"net spin moment": "in its own antiferromagnetic order"}, "values": {"magnetic order": "antiferromagnetic", "net spin moment": 0.0, "spin moment of Co": 2.54}, "volume_above_measured_percent": 5.5, "vCPU_hours": 5.3, "longest_run": "Our DFT code, r²SCAN0 relaxation (14 atoms, 4×4×4 k-mesh, spin-polarised, 5 steps): 5.4 min on 16 vCPUs (AMD EPYC)"}, {"method": "r²SCANh", "program": "our DFT code", "qualified_as": {"net spin moment": "in its own antiferromagnetic order"}, "values": {"magnetic order": "antiferromagnetic", "net spin moment": 0.0, "spin moment of Co": 2.33}, "volume_above_measured_percent": 3.7, "vCPU_hours": 4.1, "longest_run": "Our DFT code, r²SCANh single point (14 atoms, 4×4×4 k-mesh, spin-polarised): 95 s on 16 vCPUs (AMD EPYC)"}]}, "without_a_value": [{"methods": ["SCAN in VASP"], "why": "Our set-up doesn't run it."}, {"methods": ["r²SCAN in ABINIT"], "why": "It gave no result. The electrons did not reach self-consistency."}]}